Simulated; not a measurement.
{"formula": "Tl2PuTe3", "space_group": "C2/m", "property": "Bader charges", "method": {"name": "r²SCAN+rVV10, with Bader's analysis of the density", "program": "our DFT code", "known_error": "In our tests on over 100 crystals, our DFT code's and VASP's mean charges of an element differed by 0.01 e in the median, and by about 0.3 e at most, in perchlorates, where our DFT code's match a calculation with all the electrons."}, "notes": ["Sites are numbered by element in the order of the structure's list, and are given only where an element's atoms differ by 0.05 e or more.", "A Bader charge is not an oxidation state: in a salt it's usually smaller, and in an alloy it also counts how the atoms share the space.", "Our own script averages the atoms' charges, and gives any maximum of the density on a bond between two like atoms of a non-metal or metalloid to those atoms.", "Electrons between the atoms, as in an electride, count as an atom's unless the density has a maximum there.", "The values leave out spin–orbit coupling.", "The remaining notes are on the crystal's structure and ground state.", "A partly filled 5f shell has several states in r²SCAN, and a calculation can end in one that is up to 0.1 eV per atom above the lowest, with another gap and another ranking of the magnetic orders. In our tests, r²SCAN's volumes for metals with moments on plutonium ran from 6% too small to 10% too large.", "The ground state's moments on plutonium are the spins alone, without the orbital moments that spin–orbit coupling brings. The real moments on plutonium, and their order, may be quite different, and in many such metals they vanish.", "DFT can miss strong correlation in the 5f bands of plutonium, so the real states at the Fermi level may be quite different.", "r²SCAN+rVV10 can give a metal moments that are too large, or that the real one lacks, and can choose the wrong order."], "structure": {"cell": {"a": 7.841, "b": 13.765, "c": 8.216, "beta": 107.93}, "sites": [["Tl", "2a", 0, 0, 0], ["Tl", "2d", 0, 0.5, 0.5], ["Tl", "4g", 0, 0.3454, 0], ["Pu", "4h", 0, 0.1709, 0.5], ["Te", "4i", 0.2104, 0, 0.712], ["Te", "8j", 0.2428, 0.1801, 0.2698]], "relaxed_in": "r²SCAN+rVV10", "starting_structure": "a calculated one from the Alexandria database"}, "values": {"mean_charges_e": {"Tl": 0.46, "Pu": 1.59, "Te": -0.84}, "charges_of_unlike_sites_e": {"Tl1": 0.47, "Tl2": 0.42, "Tl3": 0.47, "Te1": -0.79, "Te2": -0.86}, "mean_basin_volumes_Å3": {"Tl": 31.4, "Pu": 22.8, "Te": 41.8}}, "ground_state": {"method": "r²SCAN+rVV10", "program": "our DFT code", "energy_above_hull_meV_per_atom": 45, "magnetic_order": "antiferromagnetic"}, "run_times": {"this_property": ["Our DFT code, r²SCAN+rVV10 single point with Bader charges (24 atoms, 120 k-points, spin-polarised): 35 min on 32 vCPUs (Intel Xeon)."]}}